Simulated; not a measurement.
{"material": "amorphous B₇₅Si₂₅ at 2.494 g/cm³", "family": "covalent amorphous films", "design": {"base": "B", "second": "Si", "second_percent": 25, "third": null, "third_percent": 0, "fourth": null, "fourth_percent": 0, "packing": 104}, "nominal_atomic_percent": {"B": 75.0, "Si": 25.0}, "method": "One cell of this glass, which learned potentials quenched from the melt and DFT then relaxed. One cell's values scatter about the glass's. Springs hindered gas molecules from forming while it was hot, and where there is Si they also hinder any O from bonding to C or H. The density is an input. So fast a quench leaves far more dangling bonds than a real film has, and the composition may really crystallise or unmix. VASP then calculated the cells in r²SCAN+rVV10 at one k-point, without spin. A cell counts as relaxed if no force is over 0.15 eV/Å. A learned potential proposes how the ions follow a strain or a field, and directions in which it slides are pinned. That can leave one cell's modulus a fifth too high. The moduli are Voigt's averages, an upper bound. Neighbours are counted within 0.4 Å of the sum of their covalent radii but not across four-membered rings, and their means are over the atoms other than hydrogen. The mean bond length averages each kind of bond's median, and leaves out bonds to hydrogen. The formation energy is from the elements' crystals and molecules, whose runs had their own cutoff and k-meshes, with no correction. The electrons' responses are plain r²SCAN's. The spectrum is of independent electrons on a finer mesh, with the empty bands raised by HSE06's shift. The index is at 633 nm, from ε∞ in a finite field, with that spectrum's dispersion. A defect's absorption can pull a cell's index below √ε∞.", "check_against_measurements": {"summary": "Against measurements on deposited films, at their measured densities, this method's mean error, and its root-mean-square error in a change, were: Young's modulus 15% high and 31% (9 cases, and 4 with no value); index 31% high and 76% (10 cases, and 7 with no value); dielectric constant κ 4% low and 23% (13 cases, and 1 with no value). Over amorphous materials of all sorts, they were 1% high and 2% for 50 bond lengths, and 1% high and 13% for 53 coordination numbers. The index did no better than predicting no change. No formation energy or thermal conductivity was compared.", "properties": {"Young's modulus": {"bar": "missed, with an error in a change of 31%, against a bar of 22% and 143% for predicting no change", "least_change_taken_as_resolved": "37%"}, "dielectric constant κ": {"bar": "missed, with an error in a change of 23%, against a bar of 15% and 40% for predicting no change", "least_change_taken_as_resolved": "27%"}, "mean bond length": {"bar": "missed, with an error in a change of 2.7% among films, against a bar of 2% and 22% for predicting no change", "least_change_taken_as_resolved": "4%"}, "mean coordination number": {"bar": "missed, with an error in a change of 13% (15% among films), against a bar of 10% and 69% for predicting no change", "least_change_taken_as_resolved": "17%"}}, "failed": {"refractive index": "an error in a change of 76%, against a bar of 3.5% and 18% for predicting no change"}}, "atoms_in_the_cell": {"B": 74, "Si": 25}, "density_g_per_cm3": 2.494, "youngs_modulus_gpa": 260.921, "mean_coordination": 5.515, "mean_bond_length_angstrom": 1.908, "formation_energy_ev_per_atom": 0.26, "pressure_gpa": 0.476, "bulk_modulus_gpa": 155.589, "shear_modulus_gpa": 106.891, "failures": [], "structure_from_the_learned_potential": {"cubic_cell_side_angstrom": 10.0, "positions_angstrom": {"B": [[2.701, 4.778, 1.292], [6.085, 1.024, 6.456], [4.342, 1.971, 2.209], [9.974, 3.72, 2.54], [5.917, 5.696, 9.455], [7.425, 3.43, 3.95], [7.092, 4.026, 7.163], [0.947, 2.367, 6.122], [8.342, 7.985, 4.513], [3.222, 1.419, 7.487], [7.709, 5.148, 3.698], [0.234, 1.301, 7.312], [7.976, 9.607, 4.014], [1.03, 8.674, 9.284], [4.98, 6.714, 5.406], [9.096, 4.099, 4.066], [6.66, 4.329, 2.572], [7.241, 8.293, 3.169], [9.15, 4.537, 1.161], [4.852, 1.117, 7.707], [5.044, 6.384, 0.65], [8.452, 9.242, 5.63], [4.124, 5.899, 4.0], [5.243, 0.218, 9.052], [2.838, 6.909, 3.373], [8.656, 0.997, 7.95], [4.536, 5.901, 7.099], [2.696, 3.427, 0.32], [4.372, 7.616, 3.904], [5.186, 8.033, 1.068], [2.452, 5.505, 4.307], [3.404, 2.711, 3.422], [3.598, 5.185, 5.668], [7.12, 6.548, 8.501], [7.513, 5.751, 6.984], [7.851, 5.468, 1.936], [1.753, 7.166, 6.825], [1.622, 7.105, 4.726], [8.827, 4.668, 7.212], [7.516, 9.913, 7.0], [5.991, 5.247, 7.831], [6.557, 7.397, 9.959], [6.523, 0.627, 0.265], [7.313, 2.734, 2.365], [5.517, 8.285, 2.812], [8.795, 6.233, 8.11], [2.733, 5.588, 7.314], [2.811, 8.377, 4.202], [3.423, 7.015, 8.03], [3.644, 3.499, 1.849], [1.731, 2.363, 7.65], [9.303, 5.344, 2.848], [6.893, 0.229, 5.249], [4.118, 9.156, 0.044], [4.057, 8.473, 5.499], [3.875, 2.234, 0.535], [4.741, 7.658, 6.956], [3.21, 8.471, 7.135], [5.205, 1.91, 9.422], [3.67, 7.389, 0.034], [8.834, 2.587, 3.228], [0.26, 9.902, 0.239], [2.771, 8.472, 9.014], [6.365, 9.749, 3.519], [9.324, 9.658, 7.053], [2.131, 8.605, 5.759], [8.808, 2.79, 1.435], [5.961, 9.044, 9.896], [7.484, 3.966, 1.072], [2.574, 2.1, 6.138], [3.576, 1.047, 3.549], [2.606, 9.743, 3.305], [3.533, 9.868, 8.164], [1.737, 5.605, 5.851]], "Si": [[0.153, 4.186, 5.774], [6.369, 3.56, 9.239], [9.901, 7.064, 3.739], [2.34, 6.704, 1.417], [7.875, 7.394, 1.45], [9.791, 4.82, 9.222], [4.874, 5.129, 2.298], [1.899, 3.959, 3.073], [3.373, 0.313, 1.482], [7.071, 6.473, 5.093], [6.38, 8.44, 7.899], [1.953, 4.139, 8.592], [0.941, 9.931, 2.245], [4.017, 3.241, 5.252], [0.23, 7.896, 1.098], [8.487, 2.926, 8.24], [6.148, 1.179, 2.128], [9.492, 0.826, 3.776], [8.556, 1.072, 0.088], [0.044, 7.795, 7.768], [1.561, 1.734, 0.717], [0.874, 0.302, 5.605], [4.852, 0.169, 4.904], [6.366, 2.909, 5.626], [1.655, 0.588, 8.711]]}}, "structure_relaxed_by_dft": {"cubic_cell_side_angstrom": 10.0, "positions_angstrom": {"B": [[2.725, 4.801, 1.353], [6.079, 1.068, 6.433], [4.342, 1.94, 2.21], [9.983, 3.729, 2.551], [5.914, 5.768, 9.457], [7.42, 3.431, 3.959], [7.067, 4.004, 7.216], [0.934, 2.44, 6.118], [8.258, 7.902, 4.55], [3.248, 1.429, 7.48], [7.686, 5.149, 3.687], [0.202, 1.286, 7.201], [8.049, 9.569, 4.064], [1.043, 8.725, 9.184], [4.961, 6.676, 5.433], [9.089, 4.113, 4.075], [6.646, 4.328, 2.558], [7.318, 8.309, 3.134], [9.159, 4.527, 1.172], [4.868, 1.135, 7.69], [5.069, 6.432, 0.694], [8.286, 9.085, 5.73], [4.12, 5.921, 4.001], [5.21, 0.209, 9.056], [2.839, 6.936, 3.39], [8.638, 0.952, 7.897], [4.517, 5.87, 7.09], [2.707, 3.482, 0.33], [4.366, 7.614, 3.936], [5.148, 8.079, 1.108], [2.467, 5.487, 4.317], [3.391, 2.687, 3.418], [3.599, 5.151, 5.675], [7.123, 6.574, 8.482], [7.49, 5.745, 7.006], [7.846, 5.481, 1.915], [1.757, 7.152, 6.812], [1.629, 7.09, 4.768], [8.824, 4.714, 7.198], [7.444, 9.909, 7.001], [5.968, 5.213, 7.869], [6.551, 7.422, 9.964], [6.541, 0.648, 0.244], [7.322, 2.726, 2.375], [5.496, 8.327, 2.835], [8.802, 6.216, 8.132], [2.714, 5.576, 7.311], [2.769, 8.398, 4.239], [3.447, 6.984, 8.039], [3.614, 3.48, 1.844], [1.721, 2.366, 7.615], [9.293, 5.335, 2.836], [6.883, 0.149, 5.265], [4.092, 9.171, 0.048], [4.049, 8.486, 5.543], [3.866, 2.232, 0.515], [4.748, 7.605, 6.961], [3.212, 8.435, 7.148], [5.225, 1.938, 9.46], [3.657, 7.376, 0.024], [8.846, 2.574, 3.249], [0.296, 9.987, 0.168], [2.796, 8.483, 8.983], [6.431, 9.74, 3.521], [9.261, 9.619, 7.052], [2.15, 8.603, 5.804], [8.808, 2.783, 1.454], [5.968, 9.081, 9.944], [7.499, 3.954, 1.076], [2.561, 2.022, 6.084], [3.624, 0.989, 3.54], [2.552, 9.774, 3.296], [3.626, 9.87, 8.202], [1.739, 5.603, 5.846]], "Si": [[0.171, 4.245, 5.771], [6.374, 3.595, 9.264], [9.848, 6.92, 3.935], [2.345, 6.742, 1.436], [7.937, 7.427, 1.397], [9.797, 4.779, 9.224], [4.857, 5.142, 2.3], [1.887, 3.971, 3.084], [3.32, 0.367, 1.436], [7.006, 6.417, 5.123], [6.333, 8.425, 7.929], [1.966, 4.136, 8.58], [0.888, 9.93, 2.159], [4.004, 3.221, 5.25], [0.269, 7.893, 0.911], [8.579, 2.903, 8.194], [6.147, 1.191, 2.13], [9.57, 0.801, 3.793], [8.532, 1.101, 0.078], [0.047, 7.783, 7.734], [1.525, 1.768, 0.677], [1.168, 0.457, 5.495], [4.871, 0.14, 4.898], [6.353, 2.924, 5.644], [1.654, 0.602, 8.68]]}}, "run_times": ["melt and quenches on learned NEPs in LAMMPS, and an anneal on PET-MAD-S 1.6, 6 runs (99 to 101 atoms): 3,809 to 3,945 s each on 4 vCPUs (AMD EPYC).", "r²SCAN+rVV10 relaxation in VASP, 6 runs (99 to 101 atoms): 319 to 648 s each on 16 vCPUs (AMD EPYC, Intel Xeon).", "r²SCAN response to a field in VASP, with no result, 3 runs: 23 to 42 s each on 16 vCPUs (AMD EPYC, Intel Xeon).", "r²SCAN+rVV10 elastic constants in VASP, 6 runs (99 to 101 atoms): 458 to 704 s each on 16 vCPUs (AMD EPYC, Intel Xeon).", "HSE06 levels in VASP, 4 runs (99 to 101 atoms): 33 to 59 s each on 16 vCPUs (AMD EPYC, Intel Xeon).", "r²SCAN optical spectrum in VASP, 4 runs (99 to 101 atoms): 170 to 218 s each on 16 vCPUs (AMD EPYC, Intel Xeon).", "r²SCAN response to a field in VASP (101 atoms): 528 s on 16 vCPUs (Intel Xeon).", "r²SCAN+rVV10 force constants in VASP (101 atoms): 276 s on 16 vCPUs (Intel Xeon)."]}